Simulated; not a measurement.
{"formula": "Ga2O3", "space_group": "C2/m", "property": "a dopant's or impurity's charge states, levels and formation energy", "of": {"defect": "Cl on O's site", "site": ["O", "4i", 0.1642, 0, 0.6091]}, "series": ["Guests on O's site in Ga2O3 (C2/m)", "Cl on O's site in different crystals"], "results": {"r²SCAN": {"method": {"name": "r²SCAN supercell at one k-point, searched from several starting structures in PBEsol, corrected for its size, and set against HSE06's band edges, with the energies of the states that are stable or nearly so from a larger supercell of 160 atoms", "program": "VASP 6.6.1 for the supercells and the alignment of the band edges, and our DFT code for the host's permittivities, gap in HSE06 and competing phases, with our own scripts for the search, the relaxations and the size correction", "known_error": "As it's run here, 16 levels of single donors were 0.12 eV from measured ones on average, or 39% of their mean depth. It gave no value for 4 more, which may be the harder ones. The tests of the method as it's run here weren't blind: the calculation, and our rules for which values count, were refined after results on those cases had been seen, though nothing was fitted to them. With earlier builds and no larger supercell, a blind test missed our pass mark on 20 donors, whose depths were 0.15 eV from measured ones on average (75% of the mean depth). Formation energies were checked only for 8 interstitial 3d metals in Si, and were 0.43 eV (16%) from measured ones on average, and mostly too low.", "formation_energies": "They are VASP's, all lowered by 0.17 eV, which is our DFT code's difference from it on single points at a charge of +1, each with its own elements. That is because VASP's PAW files here are lighter."}, "values": {"host_band_gap_in_HSE06_eV": 4.2, "stable_charges": [1, 0], "further_charges_may_be_stable": true, "transition_levels": [{"charges": "+1/0", "rests_on": "a hydrogen-like model with r²SCAN's band mass", "above_valence_band_eV": 4.17, "below_conduction_band_eV": 0.03, "kind": "shallow donor"}], "formation_energy_with_fermi_level_at_valence_band_top_eV": {"+1": -1.98, "0": 2.18}, "formation_energy_with_fermi_level_in_mid_gap_eV": 0.12, "growth_for_these_energies": {"favours_the_defect": "most", "chemical_potentials_from_elements_at_0_K_eV": {"Cl": -1.74, "O": -3.37}, "in_equilibrium_with": ["solid GaOCl from the Materials Project", "solid GaO from our own calculations"]}}, "bader_charges": {"method": "Bader's partition of r²SCAN's density in our DFT code, on VASP's structures and spins, in units of e. They are usually much smaller than formal charges.", "by_the_cell's_charge": {"+1": {"guest": -0.64, "atom_that_it_replaces": -1.33, "nearest_neighbours": [{"element": "Ga", "count": 3, "mean_charge": 1.97, "in_the_perfect_crystal": 2.0}]}}}, "second_code": {"method": "Our DFT code repeated the stable states in r²SCAN as single points on VASP's structures and spins, with its own PAW files and its own energies of the elements. It then searched each for a lower electronic state, with the spin free and the atoms held. The structures, the band edges, any change in a larger supercell and any hydrogen-like estimate are taken from the first calculation, so those aren't checked.", "formation_energy_from_the_elements_in_mid_gap": {"VASP_eV": 1.92, "dft_eV": 1.74, "difference_as_percent": -9.0}, "search_by_charge": {"+1": "It found no state more than 0.05 eV lower."}}}, "HSE06": {"method": {"name": "HSE06 supercell at one k-point, with the atoms relaxed from where r²SCAN left them after a search in PBEsol, and corrected for its size, with r²SCAN's changes of energy in a larger supercell of 160 atoms", "program": "Our DFT code, after the semilocal runs in VASP 6.6.1, with our own scripts for the search, the relaxations and the size correction", "known_error": "As it's run here, 19 levels of single donors were 0.10 eV from measured ones on average, or 32% of their mean depth. It gave no value for 1 more, which may be the harder ones. The tests of the method as it's run here weren't blind: the calculation, and our rules for which values count, were refined after results on those cases had been seen, though nothing was fitted to them. With an earlier build of VASP, no larger supercell and the atoms held, a blind test missed our pass mark on 20 donors, whose depths were 0.13 eV from measured ones on average (59% of the mean depth)."}, "values": {"host_band_gap_eV": 4.21, "stable_charges": [1, 0], "further_charges_may_be_stable": true, "transition_levels": [{"charges": "+1/0", "rests_on": "a hydrogen-like model with r²SCAN's band mass", "above_valence_band_eV": 4.17, "below_conduction_band_eV": 0.03, "kind": "shallow donor"}]}}, "DD-RSH-CAM": {"method": {"name": "DD-RSH-CAM supercell at one k-point, with the atoms relaxed from where r²SCAN left them after a search in PBEsol, and corrected for its size, with r²SCAN's changes of energy in a larger supercell of 160 atoms", "program": "Our DFT code, after the semilocal runs in VASP 6.6.1, with our own scripts for the search, the relaxations and the size correction", "known_error": "As it's run here, 20 levels of single donors were 0.15 eV from measured ones on average, or 50% of their mean depth, and mostly too deep. The tests of the method as it's run here weren't blind: the calculation, and our rules for which values count, were refined after results on those cases had been seen, though nothing was fitted to them. With an earlier build of VASP, no larger supercell and the atoms held, a blind test missed our pass mark on 17 donors, whose depths were 0.19 eV from measured ones on average (79% of the mean depth)."}, "values": {"host_band_gap_eV": 5.72, "stable_charges": [1, 0], "further_charges_may_be_stable": true, "transition_levels": [{"charges": "+1/0", "rests_on": "a hydrogen-like model with r²SCAN's band mass", "above_valence_band_eV": 5.69, "below_conduction_band_eV": 0.03, "kind": "shallow donor"}]}}}, "agreement": "The functionals r²SCAN, HSE06 and DD-RSH-CAM agree that this defect can turn positive (a donor level), and that it is stable at a charge of +1 and 0. A level counts here however deep it is, and needn't dope the crystal. Further charges may be stable in each. The one level that can be compared is (+1/0): r²SCAN, HSE06 and DD-RSH-CAM make it shallow by the same hydrogen-like model, and differ by under 1% of the gap. These results aren't independent: the hybrids start from r²SCAN's structures and spins, or from each other's, and try no other charge, and r²SCAN takes HSE06's band edges.", "formation_energy_from_the_elements_in_mid_gap": {"about": "The guest comes from its element at 0 K, and any atom that it replaces returns to its own, so no compound limits their chemical potentials. The Fermi level is in the middle of HSE06's gap, and each method has its own lowest charge there. The elements have r²SCAN's structures and magnetic orders in each method, but for weak moments and moves worth under 0.05 eV, and any change that r²SCAN found in a larger supercell is added in each. Unless it's noted otherwise, the r²SCAN and rev-vdW-DF2 values are VASP's, shifted by our DFT code's difference from it on single points in r²SCAN. The HSE06 value comes from the same code and supercells as its levels, with no dispersion forces. The rev-vdW-DF2 value comes from single points in VASP on r²SCAN's structures and spins, at each charge within 0.5 eV of the lowest in r²SCAN. HSE06's and rev-vdW-DF2's formation energies haven't been checked against measurements.", "r²SCAN": {"program": "VASP, shifted towards our DFT code", "charge": 1, "energy_eV": 1.74}, "HSE06": {"program": "our DFT code", "charge": 1, "energy_eV": 1.73, "by_charge_with_fermi_level_at_valence_band_top_eV": {"+1": -0.37}}, "rev-vdW-DF2": {"program": "VASP, shifted towards our DFT code", "charge": 1, "energy_eV": 1.74}, "agreement": {"on_the_sign": "they agree", "spread_eV": 0.01, "spread_as_percent_of_the_mean_size": 1}}, "explaining_quantities": {"about": "These are for the first supercell, and the charges that came out stable, except those whose energy is only an estimate. Each functional relaxes from the last one's structure, and stops once it's predicted to gain under 8 meV more (16 in r²SCAN, after its first step), so distances may be a few hundredths of an Å off its own minimum, or still the last one's. One k-point can split bonds that should be equal, by as much as 6% for a soft centre in a narrow gap, and so a splitting of that size doesn't show a real distortion. A guest's move off its site may be false too. Orbitals are Kohn–Sham ones at the supercell's one k-point, which misses the band edges, and count from that functional's own valence-band top with no correction for the cell's charge, so they aren't transition levels. The nearest atoms needn't all be bonded.", "host_band_edges_on_r²SCAN's_structure_with_the_mean_potentials_aligned": {"r²SCAN": {"valence_band_top_eV": 0.0, "conduction_band_bottom_eV": 3.0}, "HSE06": {"valence_band_top_eV": -0.86, "conduction_band_bottom_eV": 3.34}}, "host_static_permittivity_in_r²SCAN_principal_values": [10.1, 10.5, 12.4], "r²SCAN": {"moments_and_shares": "within VASP's atomic spheres", "nearest_atoms_of_the_replaced_atom_Å": {"Ga": [1.84, 1.94, 1.95]}, "by_charge": {"+1": {"nearest_atoms_Å": {"Ga": [2.32, 2.38, 2.39], "O": [2.85, 2.85, 2.87, 2.88, 2.89]}, "guest_off_its_site_Å": 0.38, "largest_move_of_a_host_atom_Å": 0.61, "the_cell's_moment_μB": 0, "highest_filled_orbital": {"eV": -0.03, "percent_on_the_guest": 2}, "lowest_empty_orbital": {"eV": 3.86, "percent_on_the_guest": 1}}}}, "HSE06": {"moments_and_shares": "Hirshfeld's and Voronoi's, in our DFT code", "nearest_atoms_of_the_replaced_atom_Å": {"Ga": [1.83, 1.94, 1.94]}, "by_charge": {"+1": {"nearest_atoms_Å": {"Ga": [2.3, 2.39, 2.39], "O": [2.86, 2.86]}, "guest_off_its_site_Å": 0.39, "largest_move_of_a_host_atom_Å": 0.6, "the_cell's_moment_μB": 0, "highest_filled_orbital": {"eV": -0.04, "percent_on_the_guest": 2}, "lowest_empty_orbital": {"eV": 5.09, "percent_on_the_guest": 1}}}}, "DD-RSH-CAM": {"moments_and_shares": "Hirshfeld's and Voronoi's, in our DFT code", "nearest_atoms_of_the_replaced_atom_Å": {"Ga": [1.83, 1.94, 1.94]}, "by_charge": {"+1": {"nearest_atoms_Å": {"Ga": [2.28, 2.4, 2.41]}, "guest_off_its_site_Å": 0.42, "largest_move_of_a_host_atom_Å": 0.58, "the_cell's_moment_μB": 0, "highest_filled_orbital": {"eV": -0.04, "percent_on_the_guest": 3}, "lowest_empty_orbital": {"eV": 6.64, "percent_on_the_guest": 1}}}}}, "structure": {"host": {"relaxed_in": "r²SCAN", "relaxed_by": "our DFT code", "cell": {"a": 12.256, "b": 3.04, "c": 5.809, "beta": 103.81}, "sites": [["Ga", "4i", 0.0905, 0, 0.2948], ["Ga", "4i", 0.3413, 0, 0.1856], ["O", "4i", 0.1642, 0, 0.6091], ["O", "4i", 0.1733, 0, 0.0635], ["O", "4i", 0.4963, 0, 0.7562]], "starting_structure": "a measured one from the Crystallography Open Database"}, "defect_in_r²SCAN": {"supercell_vectors_Å": [[7.517, 1.52, -5.638], [-6.128, 7.599, -0.002], [4.74, 7.599, 5.643]], "the_16_nearest_atoms_from_the_guest_by_charge_Å": {"+1": [["Ga", -1.0, 0.0, -2.09], ["Ga", -0.71, 1.66, 1.55], ["Ga", -0.7, -1.67, 1.56], ["O", 2.19, -1.52, -1.0], ["O", 2.19, 1.52, -1.0], ["O", -0.83, 0.01, 2.75], ["O", 1.22, -1.54, 2.1], ["O", 1.23, 1.55, 2.11], ["O", 0.61, 0.0, -2.94], ["O", -1.82, -1.58, -1.84], ["O", -1.83, 1.57, -1.85], ["O", -0.29, 3.05, 0.27], ["O", -0.3, -3.07, 0.28], ["Ga", 2.58, -1.53, 0.79], ["Ga", 2.58, 1.54, 0.8], ["O", -2.53, -1.53, 1.04]]}}}, "notes": {"on all the methods": ["Charges from +1 to −1 were calculated, in a supercell of 80 atoms whose images lie 9.5 Å apart. There, at one mean-value k-point, away from Γ, VASP relaxed 36 defect structures with PBEsol, and then, with r²SCAN, the best at each charge that the defect held. A relaxation stops, often at its first step in the second functional, once it is predicted to gain under 4 meV more in the first or 8 meV in the second (16 after its first step), and that gain is counted. One that runs out of steps may have up to 50 meV left. The size correction (after Kumagai and Oba) uses a static permittivity of 10.1 to 12.5 by axis. Of the structures in PBEsol, 4 began from random distortions on the reported site, at a charge of +1. Where PBEsol left other forms near the best there, the lowest few were relaxed in r²SCAN too. That stage found no clearly lower state that is counted. Each of three sites of O had its own search through the charges. The numbers here are for the site O1, on which the defect costs least in r²SCAN, to within 0.05 eV, at a charge of +1.", "At a charge of −1 the extra electrons spread widely from each of the search's usual starting structures that settled in PBEsol, whose conduction band lies too low. So four distorted starting structures were relaxed again at a k-point where that band lies 1.19 eV higher. None gave a settled structure with those electrons localised in the gap. A DX centre isn't ruled out.", "The levels on the other sites are only for information, and are from r²SCAN's energies in the first supercell, counted from HSE06's valence-band top. On O2 it costs 0.63 eV more in mid-gap, and has (+1/0) shallow, about 0.03 eV from the conduction-band bottom by a hydrogen-like model. On O3 it costs 0.86 eV more in mid-gap, and has (+1/0) shallow, about 0.03 eV from the conduction-band bottom by a hydrogen-like model.", "Only the nearest neighbours are listed, so longer bonds may be left out.", "An element's sites are numbered in the order in which the structure lists them.", "Every value leaves out spin–orbit coupling, which in r²SCAN hardly changes the host's gap.", "The host was relaxed with its symmetry kept. On a coarser k-mesh that both codes took, VASP's gap with the supercell's PAW files differs from our DFT code's in HSE06 by −0.022 eV (−0.5%), and in DD-RSH-CAM by −0.020 eV (−0.4%).", "DD-RSH-CAM's share of exact exchange comes from the electronic permittivity in r²SCAN, and wasn't made self-consistent. Fitted to the screening in the random-phase approximation on r²SCAN's bands, its inverse range is 1.48 Å⁻¹.", "The search can still miss a lower structure. In 91 settled defects of a random sample, twelve further random starting structures at each charge that they held lowered the least energy at some Fermi level by over 0.1 eV in 11, in r²SCAN's first supercell. The median of those falls was 0.4 eV (17% of the gap), and the largest 1.9 eV. Counting unstable charges too, 27 of 424 states fell by over 0.1 eV. This record's values include no such further random structures.", "To scale any error here, 0.1 eV is 2.4% of this crystal's gap in HSE06. The tests and other runs of ours that the methods' notes cite mostly used earlier builds of the programs."], "on r²SCAN": ["Aligned by the mean electrostatic potential, HSE06's valence-band top lies 0.86 eV below r²SCAN's, and its conduction-band bottom 0.34 eV above r²SCAN's, whose gap is 3.00 eV with the supercell's settings. Unless it is said below, a deep level stays put while those edges move, so its depth changes by that edge's shift.", "With r²SCAN, VASP also relaxed the states that are stable or nearly so in a larger supercell, of 160 atoms whose images lie 12.2 Å apart, and corrected them likewise. That changed their energies by +0.02 eV at +1. The results include those changes, while the structures are the first cell's. Any other charge takes the change of the nearest one that was repeated. Counting from the valence-band top, the first cell alone gave (+1/0) shallow, about 0.03 eV from the conduction-band bottom by a hydrogen-like model.", "The level (+1/0) is shallow: no deeper state of its electron was found by a search that began in PBEsol, and a hydrogen-like model with a calculated band mass of 0.26 free-electron masses binds it by roughly 0.03 eV.", "At a charge of +1, it has 3 Ga at 2.32 to 2.39 Å, where O had 3 Ga at 1.83 to 1.94 Å, and lies 0.4 Å off the site.", "Cl₂ and O₂ are taken as no richer than at 1000 K and 1 bar, and all else is at 0 K. With the Fermi level less than 1.98 eV above the valence-band top its energy is below zero, so it would form until it had pushed the Fermi level back.", "The supercell's shape and volume were held, and the strain around this Cl reaches its images, so the formation energies may be too high or too low.", "HSE06 often makes so wide a gap too narrow, by a few tenths of an eV or, in the widest, by over 2 eV, so levels may lie further from one edge or both than is given, and one just inside the true gap may be missed. The edges' error also passes into the formation energies of charged states, and of those with a shallow or localised carrier.", "The chemical potentials rest on energies at 0 K in r²SCAN, by our DFT code, of the elements, the host and any competing phases, each relaxed within its symmetry and searched for lower magnetic states in small cells. Those phases were picked from lists of known and predicted crystals by earlier calculations and learned potentials' estimates, so one may have been missed. Unmeasured cells that seem to be only the host with a little of the guest weren't counted.", "The potentials depend on a compound of which our lists have no measured structure. If it isn't really so stable, the defect would usually cost less."], "on HSE06": ["Our DFT code then relaxed the perfect cell and two of the defect's structures in HSE06, on the same lattice. The perfect cell's atoms moved by up to 0.02 Å, which gained 0.03 eV, and the defect's structures were given the same moves beforehand. The valence-band top and the gap of 4.21 eV are HSE06's by our DFT code for the crystal's own cell, whose atoms were relaxed likewise, but on a k-mesh and with its symmetry kept. That widened the gap by 0.01 eV.", "At each structure's end our DFT code searched for a lower electronic state, with the net spin free. The atoms were held in that search, so it can miss a state that is lower only once they have moved. For the states that count it found none more than 0.03 eV lower.", "With r²SCAN, VASP also relaxed the states that are stable or nearly so in a larger supercell, of 160 atoms whose images lie 12.2 Å apart, and corrected them likewise. That changed their energies by +0.02 eV at +1. HSE06 wasn't run in that cell, and its energies at those charges are given the same changes. Any other charge takes the change of the nearest one that was repeated.", "As the Fermi level rises through the gap, the defect's charge goes from +1 to 0. (+1/0) is shallow: no deeper state of its electron was found, and a hydrogen-like model with a calculated band mass of 0.26 free-electron masses binds it by roughly 0.03 eV. No negative state was found to be stable in the gap.", "Counting from the valence-band top, the study from r²SCAN's energies, in HSE06's gap of 4.20 eV on r²SCAN's structure, has (+1/0) shallow, about 0.03 eV from the conduction-band bottom by a hydrogen-like model.", "At a charge of +1, it has 3 Ga at 2.30 to 2.39 Å, where O had 3 Ga at 1.83 to 1.94 Å, and lies 0.4 Å off the site.", "In HSE06 some of the charge is in a band at a charge of 0, so that state is left out.", "The defect's own relaxation in HSE06 gained 0.03 eV at +1.", "These further numbers aren't settled. A state at a charge of 0 isn't counted, since some of the charge is in a band. If it is counted, then by HSE06's own states, at +1 and 0, (+1/0) lies 0.60 eV inside the conduction band. The energy of so spread an electron depends on the cell. At its one k-point, the perfect crystal's lowest empty level lies 0.87 eV above the conduction-band bottom, and the electron gains up to 0.16 eV by exchange with itself.", "A shallow level's depth isn't the hybrid's own, since the model takes the mass and permittivity that the study in r²SCAN used. HSE06 often makes so wide a gap too narrow, by a few tenths of an eV or, in the widest, by over 2 eV, so levels may lie further from one edge or both than is given, and one just inside the true gap may be missed."], "on DD-RSH-CAM": ["Our DFT code then relaxed the perfect cell and two of the defect's structures in DD-RSH-CAM, on the same lattice. The perfect cell's atoms moved by up to 0.06 Å, which gained 0.18 eV, and the defect's structures were given the same moves beforehand. The valence-band top and the gap of 5.72 eV are DD-RSH-CAM's by our DFT code for the crystal's own cell, whose atoms were relaxed likewise, but on a k-mesh and with its symmetry kept. That widened the gap by 0.04 eV. DD-RSH-CAM's share of exact exchange falls from 100% at short range to 26% at long range, which is the inverse of the crystal's electronic permittivity, and is half way between at 0.3 Å.", "At each structure's end our DFT code searched for a lower electronic state, with the net spin free. The atoms were held in that search, so it can miss a state that is lower only once they have moved. For the states that count it found none more than 0.03 eV lower.", "With r²SCAN, VASP also relaxed the states that are stable or nearly so in a larger supercell, of 160 atoms whose images lie 12.2 Å apart, and corrected them likewise. That changed their energies by +0.02 eV at +1. DD-RSH-CAM wasn't run in that cell, and its energies at those charges are given the same changes. Any other charge takes the change of the nearest one that was repeated.", "As the Fermi level rises through the gap, the defect's charge goes from +1 to 0. (+1/0) is shallow: no deeper state of its electron was found, and a hydrogen-like model with a calculated band mass of 0.26 free-electron masses binds it by roughly 0.03 eV. No negative state was found to be stable in the gap.", "Counting from the valence-band top, the study from r²SCAN's energies, in HSE06's gap of 4.2 eV, has (+1/0) shallow, about 0.03 eV from the conduction-band bottom by a hydrogen-like model.", "At a charge of +1, it has 3 Ga at 2.28 to 2.41 Å, where O had 3 Ga at 1.83 to 1.93 Å, and lies 0.4 Å off the site.", "In DD-RSH-CAM some of the charge is in a band at a charge of 0, so that state is left out.", "The defect's own relaxation in DD-RSH-CAM gained 0.06 eV at +1.", "These further numbers aren't settled. A state at a charge of 0 isn't counted, since some of the charge is in a band. If it is counted, then by DD-RSH-CAM's own states, at +1 and 0, (+1/0) lies 0.27 eV inside the conduction band. The energy of so spread an electron depends on the cell. At its one k-point, the perfect crystal's lowest empty level lies 0.91 eV above the conduction-band bottom, and the electron gains up to 0.50 eV by exchange with itself.", "A shallow level's depth isn't the hybrid's own, since the model takes the mass and permittivity that the study in r²SCAN used. In our tests on oxides of Zn, Cd or main-group metals, DD-RSH-CAM's gap was usually wider than the measured one, in nine of them by 0.7 eV on average. So this gap may be too wide, and levels may lie nearer one edge or both than is given."]}, "run_times": ["HSE06 single point, with a search for lower states, in our DFT code (80 atoms): 228 s on 8 vCPUs (AMD EPYC).", "HSE06 relaxation, with a search for lower states, in our DFT code (80 atoms): 163 s on 8 vCPUs (AMD EPYC).", "HSE06 band edges of the host in our DFT code (10 atoms): 18 s on 16 vCPUs (AMD EPYC).", "HSE06 relaxation of the host's own cell in our DFT code (10 atoms): 97 s on 8 vCPUs (Intel Xeon).", "HSE06 band edges of the host in our DFT code (10 atoms): 29 s on 8 vCPUs (AMD EPYC).", "HSE06 relaxation, with a search for lower states, in our DFT code, 2 runs (80 atoms): 16 to 26 s each on one H100.", "DD-RSH-CAM single point, with a search for lower states, in our DFT code (80 atoms): 378 s on 8 vCPUs (AMD EPYC).", "DD-RSH-CAM relaxation, with a search for lower states, in our DFT code (80 atoms): 300 s on 8 vCPUs (AMD EPYC).", "DD-RSH-CAM band edges of the host in our DFT code (10 atoms): 24 s on 16 vCPUs (AMD EPYC).", "DD-RSH-CAM relaxation of the host's own cell in our DFT code (10 atoms): 240 s on 8 vCPUs (Intel Xeon).", "DD-RSH-CAM band edges of the host in our DFT code (10 atoms): 210 s on 8 vCPUs (Intel Xeon).", "DD-RSH-CAM relaxation, with a search for lower states, in our DFT code, 2 runs (80 atoms): 25 to 41 s each on one H100.", "HSE06 single point of a reference in our DFT code, 2 runs (2 atoms): 6 to 10 s each on 8 vCPUs (AMD EPYC).", "r²SCAN single point, with a search for lower states, in our DFT code, 2 runs (80 atoms): 55 to 70 s each on 8 vCPUs (AMD EPYC, Intel Xeon).", "r²SCAN single point of a reference in our DFT code, 2 runs (2 atoms): 4 to 9 s each on 8 vCPUs (AMD EPYC)."]}